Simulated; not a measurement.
{"formula": "Tl3ScU2Se6", "space_group": "C2/m", "property": "refractive index and optical absorption", "method": {"name": "r²SCAN+rVV10 by independent particles, moved to HSE06's gap, without excitons, local fields, phonons or spin–orbit coupling", "program": "dft", "known_error": "We have no test on magnets, and in our tests on 54 other crystals with direct gaps over 1.2 eV, it missed the refractive index measured below the gap by 3% on average."}, "notes": ["Spin–orbit coupling, which is left out, splits a partly filled f shell, and may change the gap and this spectrum markedly.", "The onsets share the error of HSE06's gap. We have no test on such magnets, and in our tests on four magnetic dioxides of actinides HSE06 missed the measured gap by 0.3 eV on average.", "The remaining notes are on the crystal's structure and ground state.", "A partly filled 5f shell has several states in r²SCAN, and a calculation can end in one that is up to 0.1 eV per atom above the lowest, with another gap and another ranking of the magnetic orders.", "The ground state's moments on uranium are the spins alone, without the orbital moments that spin–orbit coupling brings. The real moments on uranium, and their order, may be quite different, or they may vanish.", "r²SCAN puts the filled 5f levels of uranium too high and the empty ones too low, so the real gap may be much wider than r²SCAN's.", "With spin–orbit coupling a gap in r²SCAN+rVV10 is usually too narrow, so it needn't be nearer the real one than the gap without.", "r²SCAN+rVV10 can choose the wrong magnetic order, or give one to a crystal that really has none."], "caution": "The crystal's structure or ground state is in some doubt; see the notes after the results.", "values": {"refractive_index_at_long_wavelengths": 3.07, "electronic_permittivity": 9.42, "refractive_index_at_589_nm": 2.37, "refractive_index_at_589_nm_by_polarisation": {"at 41° from a": 1.9, "at 41° from b": 2.19, "nearly perpendicular to the ab plane": 2.97}, "birefringence_at_long_wavelengths": 0.358, "birefringence_at_589_nm": 1.073, "abbe_number": null, "onset_of_direct_absorption_at_1_per_μm_eV": 1.37, "onset_above_band_gap_eV": 0.04, "onset_of_direct_absorption_at_10_per_μm_eV": 1.44, "direct_absorption_at_589_nm_per_μm": 19, "efficiency_of_an_ideal_solar_cell_0.5_μm_thick_by_direct_absorption_percent": 32.3}, "structure": {"cell": {"a": 7.18, "b": 12.404, "c": 8.065, "beta": 107.21}, "sites": [["Tl", "2a", 0, 0, 0], ["Tl", "4g", 0, 0.3286, 0], ["Sc", "2d", 0, 0.5, 0.5], ["U", "4h", 0, 0.1656, 0.5], ["Se", "4i", 0.2548, 0, 0.7099], ["Se", "8j", 0.2253, 0.3424, 0.704]], "relaxed_in": "r²SCAN+rVV10", "starting_structure": "a calculated one from the Alexandria database"}, "ground_state": {"method": "r²SCAN+rVV10", "program": "dft", "energy_above_hull_meV_per_atom": 20, "magnetic_order": "antiferromagnetic"}, "notes_on_the_results": {"notes": ["Every transition is moved up by 0.78 eV, which makes the least direct gap 1.37 eV, as in HSE06. The band gap in HSE06 is 1.33 eV, and without phonons nothing is absorbed between the two.", "The transition across r²SCAN+rVV10's least direct gap is weak: its Kane energy 2|p|²/m is 0.23 eV, as a mean over polarisations. The first transition at that point whose mean Kane energy is 1 eV or more lies 2.32 eV higher. But absorption is strong just above that gap, so the transition across the least direct gap doesn't describe the edge.", "Some polarisation reaches 1 per μm at 1.37 eV, and at 1.54 eV all of them do, a spread of 0.17 eV. The first polarisation lies nearly perpendicular to the ac plane and the last nearly perpendicular to the ab plane, 86° apart.", "Up to 8 eV, the mean ε₂, smoothed by 0.1 eV, has peaks of 8.4 at 1.6 eV and 13 at 5.2 eV.", "Light of 589 nm lies above the direct gap, so the index there is the real part of a complex one, which we haven't tested and which can change fast with the wavelength. The mean index doesn't rise from 656 nm to 486, where it is 2.87 and 2.58, so it has no Abbe number.", "Sunlight (AM1.5G) offers 35.2 mA/cm² above the band gap of 1.33 eV, of which a film 500 nm thick on a mirror, with no reflection at its front, absorbs 33.8. With only the radiative loss of a perfect absorber with that gap, a film's efficiency would be 32.3%. That is as uncertain as the absorption near the edge.", "The shift exceeds the gap that it corrects, so the strength of the absorption near the edge is uncertain. Where that absorption is strong, the index is uncertain too, even at long wavelengths. In a magnet one shift for all transitions is crude, and those within an ion's own shell, which colour many such crystals, are missing. Its magnetic order, with its orbitals, has less symmetry than the given structure, and so adds to any difference between polarisations. Domains, or warmth, would average that part out. With Tl and uranium, spin–orbit coupling could lower the edge by anything from almost nothing to about 1.2 eV, and no value from this spectrum is corrected for that. If p, d or f levels of Tl and uranium form a band edge, spin–orbit coupling mixes them, which can brighten a weak or forbidden transition, though not one that parity forbids, and can shrink the spread between polarisations. r²SCAN+rVV10 misplaces the f levels of uranium, so the transitions from or to them are unreliable.", "The remaining notes are on the crystal's structure and ground state.", "The ground state's band edges weren't searched for again with spin–orbit coupling, so its gap with that may be too wide."]}, "run_times": {"this_property": ["HSE06 single point with band energies, with its SCF unconverged (24 atoms, 12 k-points, bands at 7 k-points, spin-polarised): 3.1 min on 32 vCPUs (Intel Xeon).", "HSE06 single point with band energies, 2 runs (24 atoms, 12 k-points, bands at 7 k-points, spin-polarised): 32 to 80 min each on 32 vCPUs.", "PBEsol+U single point, with its SCF unconverged (24 atoms, 4 k-points, spin-polarised): 21 min on 4 vCPUs (Intel Xeon).", "PBEsol+U single point, 2 runs (24 atoms, 4 k-points, spin-polarised): 22 s to 13 min each on 4 vCPUs (Intel Xeon).", "PBEsol+U search for the lowest filling of the orbitals (24 atoms, 4 k-points, spin-polarised, light settings): 7.2 min on 4 vCPUs (Intel Xeon).", "r²SCAN+rVV10 single point with independent-particle optics, with its SCF unconverged, 2 runs (24 atoms, 64 k-points, spin-polarised): 17 min (1 k-point for the optics, 96 empty bands) and 33 min (179 empty bands) on 16 vCPUs (Intel Xeon).", "r²SCAN+rVV10 single point with independent-particle optics, 2 runs (24 atoms, 64 k-points, spin-polarised): 29 min (1 k-point for the optics, 96 empty bands) and 92 min (179 empty bands, k·p interpolation between the k-points) on 32 vCPUs (Intel Xeon).", "Together these used 142 vCPU-hours."]}}